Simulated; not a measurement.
{"formula": "BiRh2Se2", "space_group": "P2_1/m", "property": "relaxed structure and formation energy", "method": {"name": "r²SCAN", "program": "our DFT code", "known_error": "On compounds other than oxides and halides in our tests, it missed measured formation enthalpies by 0.06 eV per atom and volumes by 1.6% on average. Its competing phases and elements may have used any of our builds. Put on one zero, their energies agreed within 0.13 meV per atom in nine of ten, but about one magnetic run in fifty ended in another state."}, "notes": ["A learned potential took the relaxation's first steps, and DFT finished it. No distortion of lower symmetry was looked for, except any that an order of spins or orbitals brings, so the crystal may be unstable against one.", "The values with spin–orbit coupling rest on a further run, with no atom moved. All the others leave it out. In our tests on six compounds, our DFT code and VASP differed by 0.01 eV per atom on average in the coupling's effect on the formation energy.", "The hull is built from a list of measured and predicted phases of these elements, in the same method. Most of those were relaxed by a learned potential and then loosely by DFT, which in a few left the potential's cell as it was.", "In our tests the cohesive energies of 22 transition metals missed by 0.4 eV per atom on average, and a compound carries its elements' errors in proportion.", "Without spin–orbit coupling, which lowers free atoms of Tl, Pb, Bi and Po, the cohesive energy is too high.", "The states at the Fermi level are averaged over about 0.1 eV.", "A label such as Rh1 counts that element's sites, in the structure's order.", "The formation energy is relative to rhombohedral Bi, fcc Rh and trigonal Se.", "Our list of phases has no other structure of this formula, so none was compared."], "values": {"formation_energy_eV_per_atom": -0.344, "energy_above_hull_meV_per_atom": 115, "cohesive_energy_eV_per_atom": 3.99, "band_gap_eV": 0.0, "states_at_fermi_level_per_eV_per_atom": 0.5, "unenhanced_sommerfeld_coefficient_mJ_per_K2_per_mol_of_atoms": 1.17, "density_g_per_cm3": 8.99, "volume_Å3_per_atom": 21.15, "magnetic_order": "none", "formation_energy_with_spin_orbit_eV_per_atom": -0.328, "band_gap_with_spin_orbit_eV": 0.0, "states_at_fermi_level_with_spin_orbit_per_eV_per_atom": 0.45, "dimensions_of_bonding": 3, "is_polar": false, "nearest_neighbours_Å": {"Rh–Se": 2.45, "Bi–Rh": 2.73}, "neighbours": {"Bi": "5 Rh (2 at 2.73, 1 at 2.79 and 2 at 2.84 Å)", "Rh1": "3 Se (1 at 2.45 and 2 at 2.53 Å), 3 Bi (1 at 2.79 and 2 at 2.84 Å) and 3 Rh (1 at 2.97 and 2 at 3.03 Å)", "Rh2": "4 Se (2 at 2.48 and 2 at 2.52 Å), 2 Bi at 2.73 Å and 1 Rh at 2.97 Å [RhSe₄, all to one side, with angles of 86, 90, 100 and 173°]", "Se1": "3 Rh (1 at 2.48 and 2 at 2.52 Å)", "Se2": "4 Rh (1 at 2.45, 1 at 2.48 and 2 at 2.53 Å)"}, "shortest_distances_of_other_pairs_Å": {"Bi–Bi": 3.42}, "lowest_mixture_of_other_formulas": [{"formula": "BiRhSe", "space_group": "P2_13", "share_of_atoms": 0.6, "formation_energy_eV_per_atom": -0.477, "structure_is_from": "the Materials Project"}, {"formula": "Rh3Se4", "space_group": "C2/m", "share_of_atoms": 0.35, "formation_energy_eV_per_atom": -0.495, "structure_is_by_analogy": true}, {"formula": "Rh", "share_of_atoms": 0.05}], "energy_above_that_mixture_meV_per_atom": 115}, "structure": {"cell": {"a": 6.364, "b": 3.862, "c": 8.867, "beta": 103.92}, "sites": [["Bi", "2e", 0.0234, 0.25, 0.346], ["Rh", "2e", 0.6795, 0.25, 0.4908], ["Rh", "2e", 0.8538, 0.25, 0.8327], ["Se", "2e", 0.2225, 0.25, 0.0057], ["Se", "2e", 0.4682, 0.25, 0.6876]], "relaxed_in": "r²SCAN", "before_relaxation": {"source": "a calculated one from the Alexandria database", "space_group": "P2_1/m", "cell": {"a": 6.368, "b": 3.912, "c": 8.875, "beta": 103.43}, "sites": [["Bi", "2e", 0.0285, 0.25, 0.348], ["Rh", "2e", 0.6737, 0.25, 0.4906], ["Rh", "2e", 0.8501, 0.25, 0.8338], ["Se", "2e", 0.2211, 0.25, 0.0034], ["Se", "2e", 0.4617, 0.25, 0.6916]]}}, "notes_on_the_results": {"notes": ["Through its 3 Se, Rh1 shares edges with 2 Rh, and corners with 5 Rh (Rh–Se–Rh 74 to 120°). Through its 4 Se, Rh2 shares edges with 2 Rh, and corners with 5 Rh (Rh–Se–Rh 74 to 120°). That count leaves out Bi.", "No lower state came from starting with parallel or opposed spins."]}, "run_times": {"relaxation_and_ground_state": ["The learned potential PET-MAD, first guess at the structure, which DFT may not use (10 atoms): 14 s on 4 vCPUs (AMD EPYC).", "Our DFT code, r²SCAN single point, 2 runs (10 atoms): 7 s (144 k-points, light settings) and 8 s (48 k-points, spin-polarised) on 4 vCPUs (AMD EPYC).", "Our DFT code, r²SCAN single point, 9 runs: from 8 s (10 atoms, 144 k-points, spin-polarised, light settings) to 25 s (20 atoms, 72 k-points, spin-polarised, light settings) on 16 vCPUs, summing to 2.3 min.", "Our DFT code, r²SCAN relaxation (10 atoms, 180 k-points, 7 steps): 11 s on 16 vCPUs (AMD EPYC).", "Our DFT code, r²SCAN single point with band energies (10 atoms, 216 k-points, bands at 306 k-points): 27 s on 16 vCPUs (Intel Xeon).", "Our DFT code, r²SCAN single point with density of states (10 atoms, 96 k-points, 768-point k-mesh for the density of states): 11 s on 16 vCPUs (Intel Xeon).", "Our DFT code, r²SCAN+SOC single point with density of states (10 atoms, 96 k-points, 768-point k-mesh for the density of states): 29 s on 16 vCPUs (AMD EPYC).", "Together these used 60 vCPU-minutes."]}}